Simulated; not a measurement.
{"material": "amorphous Ta₁O₂.₁₄N₀.₂₄ on SiGe₃", "family": "amorphous insulators on silicon, germanium and other cubic channels", "design": {"channel": "SiGe3", "host": "Ta", "guest": null, "share": 0.2, "nitrogen": 0.1}, "what": "one periodic stack of amorphous Ta₁O₂.₁₄N₀.₂₄ and SiGe₃(001), with two interfaces", "formula": "Ta36Ge64N10O91Si24", "method": "A stack is periodic, with two abrupt interfaces on SiGe₃(001), and has no native oxide, interlayer, hydrogen or fixed charge. The insulator has just enough extra anions to take the electrons of the faces' cut bonds. The channel is an unstrained, ordered cell of eight atoms, and not a random alloy. The insulator was melted and quenched between the faces by the learned potential PET-MAD, with every mass set to 25 u, under restraints that keep the channel whole, its back bonds free of anions, the anions apart and the film unpolarised. Then r²SCAN relaxed it for up to about eight steps at one k-point, with the channel's inner planes held, and lined up the two sides by the potentials at their atoms. The insulator's edges are medians over 6 cells of the glass alone, which PET-MAD quenched and r²SCAN relaxed. They are from PBE0 with 1/ε∞ of exact exchange, in one snapshot of PET-MAD's zero-point and 300 K vibrations. The channel's edges are HSE06's at r²SCAN's lattice, with the valence edge raised as spin–orbit coupling raises r²SCAN's. The code is our DFT code, but for the channel's lattice and spin–orbit shift and the glass's ε∞, which are VASP's.", "check_against_measurements": {"summary": "This method failed its check, against internal photoemission from one group on 12 channels and photoemission from seven groups on silicon. Between channels, a change in the insulator's conduction edge over the channel's valence edge was 0.68 eV off (root mean square), where 0.5 was allowed and predicting no change gives 0.70. A change of insulator was 0.69 eV off for electrons, against 0.64, and 0.87 for holes, against 0.92. Without silica, both were about twice as far off as predicting no change. Against internal photoemission, the conduction edges of insulators other than silica lay 0.5 eV too low on silicon, on average, and 0.5 eV too high on germanium. Barriers for holes were 0.7 eV too high on average, and Al₂O₃'s and HfO₂'s on silicon 0.9 to 2.3 eV too high. Nine of the alloy channels weren't compared, SiGe among them. The channel's gap, which the barrier for electrons subtracts, is unchecked, as are the density, the permittivity and the bonds.", "properties": {}}, "caveats": ["The potential feels no long-range field, and it sets where the ions near the interface end up, and so the interface's dipole. Melting eight pairs again in r²SCAN moved their mean barriers by up to 0.7 eV, and the standard errors leave that out.", "A stack has a gap if r²SCAN gives it over 0.3 eV at its one k-point. The others are averaged in, and the mean is unsound if they are the majority.", "By our own rule, a cell is partly crystallised if its cations' strongest Bragg peak is over half a perfect crystal's. Glassy ones have 0.15 to 0.4 of it, and some lie between.", "The hybrid's gaps of these glasses can miss those of real films by about 2 eV either way. Silica's is 9.9 eV against a measured 8.9 (Afanas'ev and Stesmans, 2000)."], "this_stack": {"electron_barrier_ev": 0.581, "hole_barrier_ev": 3.384, "r2scan_gap_at_one_k_point_ev": 0.89}, "mean_of_all_stacks": {"electron_barrier_ev": 0.939, "hole_barrier_ev": 3.028, "percent_with_a_gap": 100.0}, "partly_crystallised": false, "strongest_bragg_peak_of_the_cations": 0.266, "mean_atom_of_the_channel_faces": {"bonds_to_insulator_anions": 2.125, "bonds_to_insulator_cations": 0.062, "bonds_along_the_face": 0.0, "share_with_under_four_bonds": 0.0}, "largest_force_left_ev_angstrom": 0.106, "quench_ps": 13.8, "structure_from_learned_potential": {"lattice_angstrom": [[11.229, 0.0, 0.0], [0.0, 11.229, 0.0], [0.0, 0.0, 32.768]], "sites_fractional": [["Ge", 0.9933, 0.9995, 0.4203], ["Ge", 0.2202, 0.1936, 0.4333], ["Ge", 0.987, 0.4747, 0.4251], ["Ge", 0.2688, 0.7812, 0.4315], ["Ge", 0.4857, 0.9874, 0.423], ["Ge", 0.7573, 0.2955, 0.4312], ["Ge", 0.494, 0.4845, 0.4228], ["Ge", 0.7796, 0.7902, 0.4324], ["Ge", 0.3651, 0.1195, 0.3818], ["Ge", 0.3624, 0.6221, 0.3877], ["Ge", 0.8584, 0.1358, 0.3872], ["Ge", 0.8757, 0.6306, 0.3882], ["Si", 0.1331, 0.3601, 0.3888], ["Si", 0.1282, 0.8765, 0.3833], ["Si", 0.6336, 0.3857, 0.3797], ["Si", 0.6356, 0.8804, 0.3854], ["Si", 0.2474, 0.9962, 0.3405], ["Si", 0.2446, 0.4937, 0.3449], ["Si", 0.749, 0.0039, 0.3428], ["Si", 0.7561, 0.5097, 0.3419], ["Ge", 0.9995, 0.2499, 0.3446], ["Ge", 0.0024, 0.7489, 0.3435], ["Ge", 0.5013, 0.2514, 0.3432], ["Ge", 0.5015, 0.7492, 0.3458], ["Ge", 0.1264, 0.1236, 0.2998], ["Ge", 0.3736, 0.3764, 0.2998], ["Ge", 0.1264, 0.6236, 0.2998], ["Ge", 0.3736, 0.8764, 0.2998], ["Ge", 0.6264, 0.1236, 0.2998], ["Ge", 0.8736, 0.3764, 0.2998], ["Ge", 0.6264, 0.6236, 0.2998], ["Ge", 0.8736, 0.8764, 0.2998], ["Ge", 0.0014, 0.9986, 0.2561], ["Ge", 0.2486, 0.2514, 0.2561], ["Ge", 0.0014, 0.4986, 0.2561], ["Ge", 0.2486, 0.7514, 0.2561], ["Ge", 0.5014, 0.9986, 0.2561], ["Ge", 0.7486, 0.2514, 0.2561], ["Ge", 0.5014, 0.4986, 0.2561], ["Ge", 0.7486, 0.7514, 0.2561], ["Ge", 0.3736, 0.1236, 0.2132], ["Ge", 0.3736, 0.6236, 0.2132], ["Ge", 0.8736, 0.1236, 0.2132], ["Ge", 0.8736, 0.6236, 0.2132], ["Si", 0.1264, 0.3764, 0.2132], ["Si", 0.1264, 0.8764, 0.2132], ["Si", 0.6264, 0.3764, 0.2132], ["Si", 0.6264, 0.8764, 0.2132], ["Si", 0.2486, 0.9986, 0.1713], ["Si", 0.2486, 0.4986, 0.1713], ["Si", 0.7486, 0.9986, 0.1713], ["Si", 0.7486, 0.4986, 0.1713], ["Ge", 0.0014, 0.2514, 0.1713], ["Ge", 0.0014, 0.7514, 0.1713], ["Ge", 0.5014, 0.2514, 0.1713], ["Ge", 0.5014, 0.7514, 0.1713], ["Ge", 0.1264, 0.1236, 0.1285], ["Ge", 0.3736, 0.3764, 0.1285], ["Ge", 0.1264, 0.6236, 0.1285], ["Ge", 0.3736, 0.8764, 0.1285], ["Ge", 0.6264, 0.1236, 0.1285], ["Ge", 0.8736, 0.3764, 0.1285], ["Ge", 0.6264, 0.6236, 0.1285], ["Ge", 0.8736, 0.8764, 0.1285], ["Ge", 0.9982, 0.002, 0.083], ["Ge", 0.2475, 0.2529, 0.084], ["Ge", 0.002, 0.4986, 0.0853], ["Ge", 0.2511, 0.7497, 0.0834], ["Ge", 0.506, 0.9914, 0.0861], ["Ge", 0.7506, 0.2561, 0.0831], ["Ge", 0.5028, 0.4961, 0.0834], ["Ge", 0.7514, 0.7502, 0.084], ["Ge", 0.3735, 0.1123, 0.0465], ["Ge", 0.3764, 0.6172, 0.0389], ["Ge", 0.879, 0.1356, 0.0389], ["Ge", 0.8546, 0.6008, 0.0435], ["Si", 0.1429, 0.3985, 0.0423], ["Si", 0.1198, 0.8732, 0.0418], ["Si", 0.6344, 0.3844, 0.0385], ["Si", 0.6337, 0.8799, 0.0407], ["Si", 0.2743, 0.9666, 0.0042], ["Si", 0.2267, 0.5439, 0.9884], ["Si", 0.7279, 0.0327, 0.0008], ["Si", 0.7203, 0.5097, 0.9818], ["Ge", 0.0229, 0.2717, 0.9998], ["Ge", 1.0, 0.7194, 0.0062], ["Ge", 0.5138, 0.2259, 0.0053], ["Ge", 0.5303, 0.7309, 0.9973], ["N", 0.8761, 0.3842, 0.4534], ["O", 0.622, 0.2311, 0.6304], ["O", 0.2816, 0.6779, 0.8815], ["O", 0.5814, 0.4852, 0.5445], ["O", 0.2627, 0.4381, 0.8606], ["N", 0.7552, 0.6856, 0.8078], ["N", 0.9406, 0.4657, 0.8005], ["Ta", 0.5717, 0.1548, 0.6759], ["O", 0.5039, 0.9152, 0.5976], ["Ta", 0.277, 0.7007, 0.6706], ["O", 0.5458, 0.7388, 0.7722], ["O", 0.647, 0.9152, 0.8326], ["O", 0.6683, 0.7429, 0.5534], ["O", 0.1925, 0.6638, 0.5657], ["O", 0.146, 0.1931, 0.9743], ["O", 0.7223, 0.2192, 0.5573], ["O", 0.5909, 0.9987, 0.899], ["O", 0.3099, 0.1936, 0.4776], ["O", 0.6655, 0.0017, 0.6724], ["O", 0.715, 0.9725, 0.7524], ["Ta", 0.049, 0.6529, 0.5977], ["N", 0.1391, 0.7953, 0.8214], ["O", 0.5436, 0.6977, 0.8522], ["Ta", 0.6802, 0.8216, 0.7832], ["O", 0.9238, 0.324, 0.6401], ["O", 0.1204, 0.8884, 0.7322], ["Ta", 0.8518, 0.8658, 0.9216], ["O", 0.7906, 0.426, 0.8878], ["O", 0.459, 0.303, 0.8756], ["O", 0.8981, 0.8928, 0.4469], ["O", 0.9004, 0.6059, 0.6413], ["O", 0.4961, 0.2587, 0.5383], ["O", 0.6877, 0.5068, 0.7659], ["O", 0.4145, 0.2329, 0.7997], ["O", 0.0432, 0.5325, 0.4734], ["Ta", 0.915, 0.9535, 0.6027], ["O", 0.2482, 0.4416, 0.9509], ["Ta", 0.3499, 0.956, 0.6268], ["Ta", 0.7026, 0.0718, 0.8646], ["O", 0.7386, 0.1371, 0.8102], ["Ta", 0.1001, 0.734, 0.874], ["O", 0.2276, 0.7707, 0.485], ["O", 0.1866, 0.9968, 0.6491], ["O", 0.1518, 0.8244, 0.9209], ["Ta", 0.3163, 0.8214, 0.9336], ["Ta", 0.4817, 0.23, 0.4828], ["O", 0.3918, 0.8813, 0.8858], ["O", 0.6237, 0.1235, 0.9859], ["Ta", 0.1232, 0.7468, 0.7685], ["O", 0.2793, 0.3671, 0.7398], ["Ta", 0.9336, 0.4513, 0.9139], ["O", 0.0967, 0.6073, 0.9838], ["Ta", 0.5562, 0.8302, 0.8871], ["O", 0.6481, 0.633, 0.9819], ["O", 0.1024, 0.0916, 0.4469], ["O", 0.5517, 0.5687, 0.4631], ["Ta", 0.4874, 0.5452, 0.6472], ["O", 0.7012, 0.7468, 0.4755], ["O", 0.9357, 0.7819, 0.961], ["O", 0.483, 0.5065, 0.9076], ["Ta", 0.3249, 0.5342, 0.9077], ["O", 0.7559, 0.4085, 0.5941], ["O", 0.9524, 0.2229, 0.7652], ["O", 0.7154, 0.7862, 0.9086], ["O", 0.9936, 0.8152, 0.584], ["O", 0.6349, 0.5492, 0.6805], ["O", 0.4363, 0.5226, 0.7878], ["Ta", 0.807, 0.1316, 0.7579], ["O", 0.7727, 0.5449, 0.5092], ["Ta", 0.6085, 0.3435, 0.5766], ["Ta", 0.1081, 0.2674, 0.7463], ["O", 0.9719, 0.6926, 0.7601], ["O", 0.713, 0.1968, 0.7183], ["O", 0.5189, 0.0689, 0.4678], ["Ta", 0.8467, 0.5733, 0.7721], ["O", 0.3444, 0.8403, 0.9943], ["O", 0.9091, 0.014, 0.7292], ["Ta", 0.9221, 0.4708, 0.5096], ["O", 0.9716, 0.3338, 0.9529], ["O", 0.87, 0.5262, 0.7107], ["O", 0.842, 0.0132, 0.8845], ["N", 0.2845, 0.0024, 0.9512], ["Ta", 0.6201, 0.3829, 0.8952], ["O", 0.947, 0.1103, 0.5888], ["Ta", 0.2978, 0.7624, 0.5371], ["O", 0.7948, 0.9777, 0.9618], ["O", 0.0695, 0.3996, 0.7115], ["O", 0.097, 0.5051, 0.6294], ["O", 0.972, 0.5795, 0.5554], ["O", 0.4452, 0.7009, 0.5286], ["O", 0.5603, 0.6734, 0.6203], ["O", 0.4828, 0.0756, 0.7299], ["O", 0.845, 0.5336, 0.9561], ["Ta", 0.0739, 0.4432, 0.8345], ["O", 0.646, 0.2688, 0.4682], ["Ta", 0.623, 0.6244, 0.5113], ["O", 0.7468, 0.7899, 0.6485], ["O", 0.4982, 0.7752, 0.9418], ["O", 0.9497, 0.8078, 0.8781], ["Ta", 0.2764, 0.1656, 0.9419], ["N", 0.9335, 0.9408, 0.6606], ["O", 0.4931, 0.4096, 0.6172], ["O", 0.2522, 0.1785, 0.8838], ["Ta", 0.6345, 0.8185, 0.6008], ["O", 0.3391, 0.6078, 0.6273], ["N", 0.0434, 0.5658, 0.8801], ["Ta", 0.8637, 0.2706, 0.5827], ["O", 0.4306, 0.089, 0.6481], ["O", 0.652, 0.4124, 0.9511], ["O", 0.4298, 0.3599, 0.4473], ["Ta", 0.7865, 0.9149, 0.6975], ["Ta", 0.312, 0.5261, 0.7522], ["O", 0.674, 0.2231, 0.8875], ["O", 0.3908, 0.5576, 0.6984], ["O", 0.7581, 0.9412, 0.5891], ["Ta", 0.3937, 0.2031, 0.7433], ["Ta", 0.9798, 0.4553, 0.6656], ["O", 0.1292, 0.7326, 0.6488], ["O", 0.6133, 0.4602, 0.8435], ["O", 0.2355, 0.1453, 0.7447], ["N", 0.7648, 0.7582, 0.7253], ["O", 0.1654, 0.3056, 0.805], ["O", 0.3034, 0.6459, 0.9549], ["O", 0.4787, 0.2857, 0.7013], ["O", 0.0115, 0.3392, 0.8723], ["N", 0.9519, 0.3323, 0.5408], ["O", 0.291, 0.897, 0.5718], ["Ta", 0.5935, 0.5861, 0.8076], ["Ta", 0.3247, 0.283, 0.8462], ["O", 0.0674, 0.1647, 0.6991], ["O", 0.178, 0.5637, 0.7865], ["O", 0.2525, 0.6886, 0.7309], ["Ta", 0.7684, 0.6433, 0.681], ["Ta", 0.0729, 0.0002, 0.6917], ["O", 0.4172, 0.2392, 0.96], ["O", 0.3932, 0.8726, 0.4422], ["N", 0.3708, 0.835, 0.6644]]}, "structure_after_r2scan": {"lattice_angstrom": [[11.229, 0.0, 0.0], [0.0, 11.229, 0.0], [0.0, 0.0, 32.768]], "sites_fractional": [["Ge", 0.9944, 0.9987, 0.4213], ["Ge", 0.2178, 0.192, 0.4335], ["Ge", 0.985, 0.473, 0.4235], ["Ge", 0.2698, 0.7821, 0.4307], ["Ge", 0.4844, 0.9854, 0.4228], ["Ge", 0.7548, 0.2916, 0.4297], ["Ge", 0.4933, 0.4813, 0.4218], ["Ge", 0.7813, 0.7935, 0.433], ["Ge", 0.3633, 0.1181, 0.3825], ["Ge", 0.3618, 0.6204, 0.3882], ["Ge", 0.8582, 0.1322, 0.3878], ["Ge", 0.8739, 0.6308, 0.389], ["Si", 0.1307, 0.3587, 0.3889], ["Si", 0.1284, 0.8774, 0.3836], ["Si", 0.6328, 0.3846, 0.3793], ["Si", 0.6359, 0.881, 0.3862], ["Si", 0.247, 0.9958, 0.3401], ["Si", 0.2437, 0.4929, 0.3445], ["Si", 0.7486, 0.0028, 0.3425], ["Si", 0.7552, 0.5094, 0.3416], ["Ge", 0.9981, 0.2482, 0.3443], ["Ge", 0.0023, 0.7486, 0.3435], ["Ge", 0.5001, 0.2503, 0.343], ["Ge", 0.5014, 0.749, 0.3459], ["Ge", 0.1264, 0.1236, 0.2998], ["Ge", 0.3736, 0.3764, 0.2998], ["Ge", 0.1264, 0.6236, 0.2998], ["Ge", 0.3736, 0.8764, 0.2998], ["Ge", 0.6264, 0.1236, 0.2998], ["Ge", 0.8736, 0.3764, 0.2998], ["Ge", 0.6264, 0.6236, 0.2998], ["Ge", 0.8736, 0.8764, 0.2998], ["Ge", 0.0014, 0.9986, 0.2561], ["Ge", 0.2486, 0.2514, 0.2561], ["Ge", 0.0014, 0.4986, 0.2561], ["Ge", 0.2486, 0.7514, 0.2561], ["Ge", 0.5014, 0.9986, 0.2561], ["Ge", 0.7486, 0.2514, 0.2561], ["Ge", 0.5014, 0.4986, 0.2561], ["Ge", 0.7486, 0.7514, 0.2561], ["Ge", 0.3736, 0.1236, 0.2132], ["Ge", 0.3736, 0.6236, 0.2132], ["Ge", 0.8736, 0.1236, 0.2132], ["Ge", 0.8736, 0.6236, 0.2132], ["Si", 0.1264, 0.3764, 0.2132], ["Si", 0.1264, 0.8764, 0.2132], ["Si", 0.6264, 0.3764, 0.2132], ["Si", 0.6264, 0.8764, 0.2132], ["Si", 0.2486, 0.9986, 0.1713], ["Si", 0.2486, 0.4986, 0.1713], ["Si", 0.7486, 0.9986, 0.1713], ["Si", 0.7486, 0.4986, 0.1713], ["Ge", 0.0014, 0.2514, 0.1713], ["Ge", 0.0014, 0.7514, 0.1713], ["Ge", 0.5014, 0.2514, 0.1713], ["Ge", 0.5014, 0.7514, 0.1713], ["Ge", 0.1264, 0.1236, 0.1285], ["Ge", 0.3736, 0.3764, 0.1285], ["Ge", 0.1264, 0.6236, 0.1285], ["Ge", 0.3736, 0.8764, 0.1285], ["Ge", 0.6264, 0.1236, 0.1285], ["Ge", 0.8736, 0.3764, 0.1285], ["Ge", 0.6264, 0.6236, 0.1285], ["Ge", 0.8736, 0.8764, 0.1285], ["Ge", 0.9976, 0.0029, 0.0837], ["Ge", 0.2451, 0.2544, 0.0841], ["Ge", 0.0007, 0.5002, 0.0853], ["Ge", 0.2521, 0.7484, 0.0837], ["Ge", 0.5055, 0.9915, 0.0861], ["Ge", 0.7512, 0.2553, 0.0828], ["Ge", 0.5016, 0.4959, 0.0828], ["Ge", 0.753, 0.7481, 0.0844], ["Ge", 0.3699, 0.1123, 0.0466], ["Ge", 0.3764, 0.6191, 0.0377], ["Ge", 0.879, 0.1339, 0.038], ["Ge", 0.8536, 0.5993, 0.0418], ["Si", 0.1401, 0.4, 0.0412], ["Si", 0.1181, 0.8727, 0.0427], ["Si", 0.6312, 0.3807, 0.0377], ["Si", 0.635, 0.8784, 0.0413], ["Si", 0.2735, 0.9629, 0.0064], ["Si", 0.2274, 0.5433, 0.9893], ["Si", 0.7271, 0.0297, 0.0014], ["Si", 0.7113, 0.5015, 0.9819], ["Ge", 0.0204, 0.2731, 0.9991], ["Ge", 0.0008, 0.7204, 0.0074], ["Ge", 0.5114, 0.2217, 0.0055], ["Ge", 0.5319, 0.7307, 0.9985], ["N", 0.8747, 0.3804, 0.4525], ["O", 0.6306, 0.2285, 0.6308], ["O", 0.2682, 0.6553, 0.8737], ["O", 0.5851, 0.4812, 0.5429], ["O", 0.2482, 0.421, 0.8611], ["N", 0.7551, 0.6847, 0.8023], ["N", 0.9413, 0.4711, 0.7953], ["Ta", 0.5783, 0.151, 0.6749], ["O", 0.5071, 0.9015, 0.6003], ["Ta", 0.2911, 0.6996, 0.6658], ["O", 0.5408, 0.7376, 0.7702], ["O", 0.6478, 0.908, 0.8304], ["O", 0.6651, 0.7253, 0.558], ["O", 0.2014, 0.6552, 0.5633], ["O", 0.1453, 0.1923, 0.9748], ["O", 0.7232, 0.2173, 0.5554], ["O", 0.5851, 0.9928, 0.8956], ["O", 0.3083, 0.1928, 0.4778], ["O", 0.6774, 0.9983, 0.6702], ["O", 0.7259, 0.9656, 0.7498], ["Ta", 0.0557, 0.649, 0.5934], ["N", 0.1327, 0.7876, 0.8179], ["O", 0.5508, 0.6925, 0.8503], ["Ta", 0.6771, 0.8196, 0.78], ["O", 0.9282, 0.3233, 0.6379], ["O", 0.1281, 0.8878, 0.7303], ["Ta", 0.8511, 0.8627, 0.9218], ["O", 0.7792, 0.4272, 0.886], ["O", 0.4499, 0.2972, 0.8722], ["O", 0.9006, 0.8921, 0.4489], ["O", 0.9057, 0.6062, 0.6367], ["O", 0.4948, 0.2548, 0.5385], ["O", 0.6878, 0.5, 0.7643], ["O", 0.4008, 0.2112, 0.7979], ["O", 0.0439, 0.5275, 0.4724], ["Ta", 0.9128, 0.9441, 0.6026], ["O", 0.2438, 0.4417, 0.9515], ["Ta", 0.353, 0.9551, 0.6262], ["Ta", 0.7008, 0.0674, 0.8629], ["O", 0.7442, 0.1286, 0.8085], ["Ta", 0.0993, 0.7262, 0.8709], ["O", 0.2275, 0.7725, 0.4848], ["O", 0.1958, 0.0097, 0.6491], ["O", 0.1596, 0.8151, 0.9168], ["Ta", 0.3187, 0.8239, 0.9355], ["Ta", 0.48, 0.2284, 0.4824], ["O", 0.3909, 0.8653, 0.8852], ["O", 0.6221, 0.1198, 0.9865], ["Ta", 0.1233, 0.7437, 0.764], ["O", 0.2785, 0.3562, 0.7382], ["Ta", 0.9241, 0.4482, 0.9124], ["O", 0.0997, 0.6121, 0.9846], ["Ta", 0.5584, 0.8228, 0.8864], ["O", 0.6416, 0.6269, 0.9816], ["O", 0.0994, 0.0923, 0.4489], ["O", 0.5616, 0.5644, 0.461], ["Ta", 0.506, 0.5374, 0.6495], ["O", 0.7021, 0.7534, 0.4777], ["O", 0.9355, 0.7808, 0.9613], ["O", 0.4751, 0.5016, 0.9043], ["Ta", 0.316, 0.5278, 0.9058], ["O", 0.7586, 0.4038, 0.593], ["O", 0.9534, 0.226, 0.7639], ["O", 0.7153, 0.7797, 0.909], ["O", 0.9986, 0.8129, 0.5824], ["O", 0.6513, 0.5158, 0.6794], ["O", 0.4344, 0.5244, 0.7832], ["Ta", 0.8128, 0.1293, 0.7567], ["O", 0.7766, 0.5463, 0.5081], ["Ta", 0.6099, 0.3425, 0.5741], ["Ta", 0.1062, 0.2691, 0.742], ["O", 0.9708, 0.696, 0.7548], ["O", 0.7148, 0.192, 0.7178], ["O", 0.5168, 0.0678, 0.4677], ["Ta", 0.8453, 0.5715, 0.7649], ["O", 0.3466, 0.8384, 0.9966], ["O", 0.9188, 0.0132, 0.7296], ["Ta", 0.9221, 0.4629, 0.5063], ["O", 0.972, 0.3322, 0.9506], ["O", 0.867, 0.5288, 0.705], ["O", 0.8382, 0.0118, 0.8849], ["N", 0.2807, 0.998, 0.9535], ["Ta", 0.6117, 0.38, 0.8927], ["O", 0.944, 0.1007, 0.589], ["Ta", 0.3033, 0.7596, 0.5353], ["O", 0.7902, 0.9737, 0.9615], ["O", 0.0708, 0.4071, 0.7099], ["O", 0.1039, 0.5069, 0.6278], ["O", 0.9764, 0.5731, 0.5532], ["O", 0.4499, 0.6978, 0.5256], ["O", 0.6119, 0.6828, 0.6377], ["O", 0.4815, 0.0609, 0.7291], ["O", 0.8364, 0.524, 0.9553], ["Ta", 0.0648, 0.4348, 0.8327], ["O", 0.6445, 0.266, 0.4677], ["Ta", 0.6267, 0.6247, 0.5087], ["O", 0.7896, 0.8073, 0.6409], ["O", 0.4996, 0.7779, 0.9429], ["O", 0.9522, 0.8065, 0.8787], ["Ta", 0.2734, 0.1617, 0.942], ["N", 0.9505, 0.9479, 0.6605], ["O", 0.4982, 0.4083, 0.6165], ["O", 0.2464, 0.1674, 0.8838], ["Ta", 0.649, 0.8239, 0.6005], ["O", 0.3858, 0.6345, 0.6227], ["N", 0.0353, 0.5583, 0.8781], ["Ta", 0.8655, 0.2653, 0.581], ["O", 0.4401, 0.0861, 0.6464], ["O", 0.642, 0.4084, 0.9486], ["O", 0.4281, 0.3613, 0.4486], ["Ta", 0.8006, 0.914, 0.6953], ["Ta", 0.3072, 0.5184, 0.7487], ["O", 0.6656, 0.2188, 0.8845], ["O", 0.3918, 0.5452, 0.6936], ["O", 0.7563, 0.9462, 0.5823], ["Ta", 0.3888, 0.1859, 0.7411], ["Ta", 0.9819, 0.4568, 0.6623], ["O", 0.1463, 0.7313, 0.643], ["O", 0.6054, 0.4577, 0.8404], ["O", 0.226, 0.1343, 0.7382], ["N", 0.7573, 0.7531, 0.7172], ["O", 0.1594, 0.3, 0.803], ["O", 0.3028, 0.6469, 0.9514], ["O", 0.4807, 0.274, 0.7018], ["O", 0.9905, 0.3345, 0.8681], ["N", 0.9553, 0.3275, 0.5399], ["O", 0.2949, 0.8907, 0.5726], ["Ta", 0.5922, 0.5827, 0.8038], ["Ta", 0.3138, 0.2694, 0.8446], ["O", 0.058, 0.1765, 0.6952], ["O", 0.1789, 0.5585, 0.7834], ["O", 0.2482, 0.6749, 0.7251], ["Ta", 0.7631, 0.6446, 0.671], ["Ta", 0.0848, 0.0098, 0.6918], ["O", 0.4158, 0.2331, 0.959], ["O", 0.397, 0.8675, 0.4431], ["N", 0.3683, 0.8445, 0.6679]]}, "definitions": "The barrier for holes is the channel's valence edge less the insulator's, and that for electrons is the insulator's conduction edge less the channel's. By our own rule, the glass's valence edge passes over one filled level for every 20 anions, which in oxides usually puts it 0.2 to 0.7 eV under the highest, and with nitrogen can put it further. Its conduction edge passes over up to as many empty levels that are spread over fewer than ten atoms.", "run_times": ["r²SCAN and HSE06 on the channel's crystal in our DFT code (8 atoms): 227 s on 16 vCPUs (AMD EPYC).", "melt, quench and vibrations of the glass with PET-MAD, 6 runs (98 atoms): 808 to 2,066 s each on 4 vCPUs (AMD EPYC, Intel Xeon).", "r²SCAN relaxation of the glass in our DFT code, 6 runs (98 atoms): 106 to 384 s each on 16 vCPUs (AMD EPYC).", "levels of the glass in our DFT code, once with HSE06 and twice with dielectric-dependent PBE0, 6 runs (98 atoms): 179 to 394 s each on 16 vCPUs (AMD EPYC).", "melt and quench of the insulator on the channel with PET-MAD, 10 runs (225 atoms): 708 to 1,067 s each on 16 vCPUs (AMD EPYC, Intel Xeon).", "r²SCAN relaxation of the stack in our DFT code, 10 runs (225 atoms): 377 to 1,140 s each on 16 vCPUs (Intel Xeon)."]}